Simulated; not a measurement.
{"formula": "RbKSnSe2S", "space_group": "P-1", "property": "spin–orbit splittings at the band edges", "method": {"name": "r²SCAN with spin–orbit coupling", "program": "dft", "known_error": "In our tests on 11 semiconductors with no atom heavier than tellurium, r²SCAN's split-off energies were typically 5% under the measured ones (in Carrier and Wei, arXiv:cond-mat/0403409), while its gaps are usually too narrow, and its spin splittings have had only one test against measurement (Sakano et al., arXiv:1205.3005)."}, "notes": ["The bands, and so the gap, were made self-consistent with spin–orbit coupling, with no atom moved.", "The crystal has an inversion, which with time reversal keeps every level twofold, so no band's spins are split.", "Coordinates of k are in the reciprocal axes of the conventional cell.", "The remaining notes are on the crystal's structure and ground state.", "The gap in r²SCAN+rVV10 is typically 20 to 30% too narrow, by our tests."], "structure": {"cell": {"a": 6.935, "b": 7.73, "c": 8.515, "alpha": 76.69, "beta": 73.44, "gamma": 66.93}, "sites": [["Rb", "2i", 0.1527, 0.4526, 0.1847], ["K", "2i", 0.4001, 0.7999, 0.3742], ["Sn", "2i", 0.1433, 0.9379, 0.8101], ["Se", "2i", 0.136, 0.1861, 0.5683], ["Se", "2i", 0.3455, 0.6025, 0.7708], ["S", "2i", 0.2255, 0.0359, 0.035]], "relaxed_in": "r²SCAN+rVV10", "starting_structure": "a calculated one from the Open Quantum Materials Database"}, "values": {"r²SCAN_gap_without_the_coupling_eV": 2.36, "r²SCAN_gap_with_the_coupling_eV": 2.33, "valence_top_at": "zone-boundary point k = (0, 0, 0.5)", "conduction_bottom_at": "Γ", "valence_spin_splitting_meV": 0, "valence_spin_splitting_coefficient_α_eV_Å": 0, "conduction_spin_splitting_meV": 0, "conduction_spin_splitting_coefficient_α_eV_Å": 0}, "ground_state": {"method": "r²SCAN+rVV10", "program": "dft", "energy_above_hull_meV_per_atom": 1, "magnetic_order": "none"}, "notes_on_the_results": {"notes": ["Without the coupling, neither edge is a threefold level that lies clear of the other bands, so no split-off energy is given."]}, "run_times": {"this_property": ["r²SCAN single point (12 atoms, 36 k-points): 20 s on 4 vCPUs (Intel Xeon).", "r²SCAN single point (12 atoms, 120 k-points): 13 s on 16 vCPUs (Intel Xeon).", "r²SCAN single point with band energies (12 atoms, 36 k-points, bands at 116 k-points): 20 s on 16 vCPUs (Intel Xeon).", "r²SCAN single point with band energies (12 atoms, 36 k-points, bands at 22 k-points): 30 s on 4 vCPUs (Intel Xeon).", "r²SCAN+SOC single point with band energies (12 atoms, 36 k-points, with a search for the band edges over many further k-points): 29 s on 16 vCPUs (Intel Xeon).", "Together these used 20 vCPU-minutes."]}}